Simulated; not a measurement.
{"formula": "YbAu2Si2", "space_group": "I4/mmm", "property": "relaxed structure and formation energy", "method": {"name": "r²SCAN", "program": "our DFT code", "known_error": "On alloys and other crystals with few anions or none in our tests, it missed measured formation enthalpies by 0.05 eV per atom and volumes by 1.5% on average."}, "notes": ["A learned potential took the relaxation's first steps, and DFT finished it. No distortion of lower symmetry was looked for, except any that an order of spins or orbitals brings, so the crystal may be unstable against one.", "The values with spin–orbit coupling rest on a further run, with no atom moved. All the others leave it out. In our tests on six compounds, our DFT code and VASP differed by 0.01 eV per atom on average in the coupling's effect on the formation energy.", "The hull is built from a list of measured and predicted phases of these elements, in the same method. Most of those were relaxed by a learned potential and then loosely by DFT, which in a few left the potential's cell as it was.", "In our tests the cohesive energies of 22 transition metals missed by 0.4 eV per atom on average, and a compound carries its elements' errors in proportion.", "The states at the Fermi level are averaged over about 0.1 eV.", "The formation energy is relative to fcc Yb, fcc Au and diamond Si.", "Our list of phases has no other structure of this formula, so none was compared.", "r²SCAN binds trivalent Yb too weakly, by about 0.6 eV for each Yb atom beyond its usual error, and divalent YbCl₂ by 0.4, in our tests against measurement. It also puts Yb's filled 4f levels too high, which narrows the gap of a compound of divalent Yb or closes it."], "caution": "Some of these results are doubtful; see the notes after them.", "structure": {"cell": {"a": 4.281, "c": 10.079}, "sites": [["Yb", "2a", 0, 0, 0], ["Au", "4d", 0, 0.5, 0.25], ["Si", "4e", 0, 0, 0.3868]], "relaxed_in": "r²SCAN", "before_relaxation": {"source": "a calculated one from the Materials Project", "space_group": "I4/mmm", "cell": {"a": 4.368, "c": 10.011}, "sites": [["Yb", "2a", 0, 0, 0], ["Au", "4d", 0, 0.5, 0.25], ["Si", "4e", 0, 0, 0.385]]}}, "values": {"formation_energy_eV_per_atom": -0.553, "energy_above_hull_meV_per_atom": 0, "cohesive_energy_eV_per_atom": 4.19, "band_gap_eV": 0.0, "states_at_fermi_level_per_eV_per_atom": 0.41, "unenhanced_sommerfeld_coefficient_mJ_per_K2_per_mol_of_atoms": 0.97, "density_g_per_cm3": 11.21, "volume_Å3_per_atom": 18.47, "magnetic_order": "none", "formation_energy_with_spin_orbit_eV_per_atom": -0.577, "band_gap_with_spin_orbit_eV": 0.0, "states_at_fermi_level_with_spin_orbit_per_eV_per_atom": 0.6, "dimensions_of_bonding": 3, "is_polar": false, "nearest_neighbours_Å": {"Si–Si": 2.28, "Au–Si": 2.55, "Yb–Si": 3.23}, "neighbours": {"Yb": "8 Si at 3.23 Å and 8 Au at 3.31 Å", "Au": "4 Si at 2.55 Å, 4 Au at 3.03 Å and 4 Yb at 3.31 Å", "Si": "1 Si at 2.28 Å, 4 Au at 2.55 Å and 4 Yb at 3.23 Å"}, "lowest_mixture_of_other_formulas": [{"formula": "Yb2Au6Si3", "space_group": "P-62m", "share_of_atoms": 0.55, "formation_energy_eV_per_atom": -0.542, "structure_is_by_analogy": true}, {"formula": "YbAuSi", "space_group": "Imm2", "share_of_atoms": 0.3, "formation_energy_eV_per_atom": -0.814, "structure_is_from": "the Materials Project"}, {"formula": "Si", "share_of_atoms": 0.15}], "energy_above_that_mixture_meV_per_atom": -11}, "measured": ["Measured at an unlisted temperature: a = 4.287 Å and c = 10.050 Å (Journal of the Less-Common Metals 66, 17, 1979; COD 1510465). The relaxed volume is the same. Only the cell is compared, since that entry's coordinates are uncertain."], "notes_on_the_results": {"notes": ["The relaxed crystal is itself among the listed phases, one from the Materials Project, and the Materials Project or the COD lists a sample in its space group.", "No lower state came from starting with parallel or opposed spins.", "Spin–orbit coupling's change in the states at the Fermi level is so large that it may come from a sharp peak in the density of states, and is then unreliable."]}, "run_times": {"relaxation_and_ground_state": ["Our DFT code, r²SCAN single point, 11 runs: from 6 s (5 atoms, 392 k-points, light settings) to 91 s (10 atoms, 216 k-points, spin-polarised, light settings) on 4 vCPUs (AMD EPYC), summing to 4.5 min.", "Our DFT code, r²SCAN single point (10 atoms, 256 k-points, spin-polarised, light settings): 26 s on 16 vCPUs (AMD EPYC).", "Our DFT code, r²SCAN relaxation, 2 runs (5 atoms): 36 s (400 k-points, 6 steps) and 53 s (972 k-points, 5 steps) on 4 vCPUs (AMD EPYC).", "Our DFT code, r²SCAN single point with band energies (5 atoms, 512 k-points, bands at 199 k-points): 18 s on 4 vCPUs (AMD EPYC).", "Our DFT code, r²SCAN single point with density of states (5 atoms, 243 k-points, 1,944-point k-mesh for the density of states): 12 s on 4 vCPUs (AMD EPYC).", "Our DFT code, r²SCAN+SOC single point with density of states (5 atoms, 243 k-points, 1,944-point k-mesh for the density of states): 31 s on 16 vCPUs (AMD EPYC).", "Together these used 41 vCPU-minutes."]}}